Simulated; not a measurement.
{"formula": "Zr3TlS", "space_group": "Cmcm", "property": "Bader charges", "method": {"name": "r²SCAN, with Bader's analysis of the density", "program": "our DFT code", "known_error": "In our tests on over 100 crystals, our DFT code's and VASP's mean charges of an element differed by 0.01 e in the median, and by about 0.3 e at most, in perchlorates, where our DFT code's match a calculation with all the electrons."}, "notes": ["A Bader charge is not an oxidation state: in a salt it's usually smaller, and in an alloy it also counts how the atoms share the space.", "Our own script averages the atoms' charges, and gives any maximum of the density on a bond between two like atoms of a non-metal or metalloid to those atoms.", "Electrons between the atoms, as in an electride, count as an atom's unless the density has a maximum there.", "The values leave out spin–orbit coupling."], "structure": {"cell": {"a": 3.637, "b": 12.075, "c": 9.672}, "sites": [["Zr", "4c", 0, 0.0438, 0.25], ["Zr", "8f", 0, 0.36, 0.0502], ["Tl", "4c", 0, 0.7407, 0.25], ["S", "4a", 0, 0, 0]], "relaxed_in": "r²SCAN", "starting_structure": "a calculated one from the Alexandria database"}, "values": {"mean_charges_e": {"Zr": 1.17, "Tl": -1.66, "S": -1.86}, "mean_basin_volumes_Å3": {"Zr": 18.0, "Tl": 31.1, "S": 21.1}}, "ground_state": {"method": "r²SCAN", "program": "our DFT code", "energy_above_hull_meV_per_atom": 9, "magnetic_order": "none"}, "run_times": {"this_property": ["Our DFT code, r²SCAN single point with Bader charges (10 atoms, 432 k-points): 30 s on 4 vCPUs (Intel Xeon)."]}}